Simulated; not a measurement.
{"formula": "Ag5AsSe4Cl2", "space_group": "Amm2", "property": "relaxed structure and formation energy", "method": {"name": "r²SCAN+rVV10", "program": "dft"}, "notes": ["The hull is built from a list of measured and predicted phases of these elements, in the same method. Most of those were relaxed by a learned potential and then loosely by DFT, which in a few left the potential's cell as it was.", "In our tests the cohesive energies of 22 transition metals missed by 0.4 eV per atom on average, and a compound carries its elements' errors in proportion.", "A label such as Ag1 counts that element's sites, in the structure's order.", "Our list of phases has no other structure of this formula, so none was compared.", "r²SCAN+rVV10 puts Cu's and Ag's filled d levels too high, so such a compound's gap is typically 0.6 to 1.1 eV too narrow, and can close."], "structure": {"cell": {"a": 7.764, "b": 11.82, "c": 6.137}, "sites": [["Ag", "2a", 0, 0, 0], ["Ag", "8f", 0.2657, 0.2031, 0.5324], ["As", "2b", 0.5, 0, 0.9253], ["Se", "4c", 0.2487, 0, 0.7127], ["Se", "4e", 0.5, 0.1567, 0.1656], ["Cl", "4d", 0, 0.171, 0.2712]], "relaxed_in": "r²SCAN+rVV10", "before_relaxation": {"source": "a calculated one, made by putting other elements into a structure from the Materials Project or the Crystallography Open Database and relaxing it with the learned potential PET-OMat", "space_group": "Amm2", "cell": {"a": 7.796, "b": 11.786, "c": 6.562}, "sites": [["Ag", "2a", 0, 0, 0], ["Ag", "8f", 0.2756, 0.1893, 0.4958], ["As", "2b", 0.5, 0, 0.9108], ["Se", "4c", 0.2442, 0, 0.7131], ["Se", "4e", 0.5, 0.1633, 0.1333], ["Cl", "4d", 0, 0.1687, 0.2677]]}}, "values": {"formation_energy_eV_per_atom": -0.297, "energy_above_hull_meV_per_atom": 11, "cohesive_energy_eV_per_atom": 2.99, "band_gap_eV": 0.79, "gap_is_direct": false, "least_direct_gap_eV": 0.81, "density_g_per_cm3": 5.9, "volume_Å3_per_atom": 23.47, "magnetic_order": "none", "dimensions_of_bonding": 3, "is_polar": true, "nearest_neighbours_Å": {"As–Se": 2.35, "Ag–Se": 2.59, "Ag–Cl": 2.62}, "neighbours": {"Ag1": "2 Se at 2.62 Å and 2 Cl at 2.62 Å [AgSe₂Cl₂ tetrahedron, angles 95 to 115°]", "Ag2": "3 Se (1 at 2.59, 1 at 2.65 and 1 at 2.95 Å), 2 Cl at 2.64 and 2.94 Å and 2 Ag at 3.26 Å", "As": "4 Se (2 at 2.35 and 2 at 2.37 Å) [AsSe₄ tetrahedron, angles 103 to 112°]", "Se1": "1 As at 2.35 Å and 3 Ag (1 at 2.62 and 2 at 2.65 Å)", "Se2": "1 As at 2.37 Å and 4 Ag (2 at 2.59 and 2 at 2.95 Å)", "Cl": "5 Ag (1 at 2.62, 2 at 2.64 and 2 at 2.94 Å)"}, "lowest_mixture_of_other_formulas": [{"formula": "Ag3AsSe3", "space_group": "Pnma", "share_of_atoms": 0.389, "formation_energy_eV_per_atom": -0.136}, {"formula": "AgCl", "space_group": "Fm-3m", "share_of_atoms": 0.333, "formation_energy_eV_per_atom": -0.673, "structure_is_from": "the Materials Project"}, {"formula": "AgSe2", "space_group": "Pa-3", "share_of_atoms": 0.167, "formation_energy_eV_per_atom": -0.088, "structure_is_by_analogy": true}, {"formula": "AgAsSe2", "space_group": "R-3", "share_of_atoms": 0.111, "formation_energy_eV_per_atom": -0.141, "structure_is_by_analogy": true}], "energy_above_that_mixture_meV_per_atom": 11}, "notes_on_the_results": {"notes": ["DFT reaches this structure both by itself and after a learned potential has taken the relaxation's first steps. No distortion of lower symmetry was looked for, except any that an order of spins or orbitals brings, so the crystal may be unstable against one.", "Through its 2 Se and 2 Cl, Ag1 shares corners with 12 Ag (Ag–Cl/Se–Ag 94 to 120°) and 2 As. Through its 3 Se and 2 Cl, Ag2 shares edges with 4 Ag, and corners with 8 Ag (Ag–Cl/Se–Ag 94 to 141°) and 3 As. Through its 4 Se, As shares corners with 14 Ag.", "The formation energy is relative to fcc Ag, grey As, trigonal Se and Cl₂ molecules.", "No moments survive from a start with parallel spins.", "The band gap is indirect, from a point near k = (0.5, 1, 0.33) to Γ. The least direct gap lies at Γ. Here k is in the reciprocal axes of the conventional cell."], "on_the_method": {"known_error": "On compounds with a large volume per atom in our tests, it missed measured formation enthalpies by 0.06 eV per atom and volumes by 1.7% on average. Its competing phases and elements may have used any of our builds. Put on one zero, their energies agreed within 0.13 meV per atom in nine of ten, but about one magnetic run in fifty ended in another state."}}, "run_times": {"relaxation_and_ground_state": ["The learned potential PET-MAD, first guess at the structure, which DFT may not use (12 atoms): 16 s on 4 vCPUs (AMD EPYC).", "r²SCAN+rVV10 single point, 5 runs (12 atoms): from 12 s (36 k-points, spin-polarised) to 25 s (192 k-points) on 4 vCPUs (AMD EPYC), summing to 89 s.", "r²SCAN+rVV10 relaxation, 2 runs (12 atoms): 8 s (45 k-points, 2 steps) and 14 s (72 k-points, 6 steps) on 16 vCPUs (Intel Xeon).", "r²SCAN+rVV10 relaxation (12 atoms, 36 k-points, 7 steps): 18 s on 4 vCPUs (AMD EPYC).", "r²SCAN+rVV10 single point with band energies (12 atoms, 90 k-points, bands at 107 k-points): 31 s on 16 vCPUs (Intel Xeon).", "r²SCAN+rVV10 single point with band energies, 2 runs (12 atoms, 90 k-points): 16 s (bands at 14 k-points) and 18 s (bands at 15 k-points) on 4 vCPUs (AMD EPYC).", "Together these used 25 vCPU-minutes."]}}